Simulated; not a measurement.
{"formula": "Pt8GaAl2", "space_group": "Immm", "property": "orbital make-up of the electronic states", "method": {"name": "r²SCAN, with Löwdin's projections of the states", "program": "our DFT code", "known_error": "In our tests on 61 crystals, our DFT code and VASP agreed within 0.05 eV on a centre and 1 point on a share nine times in ten, but another choice of orbitals often changes a share by 10 to 60% of itself, and typically moves a centre by 0.1 eV, or by 0.3 for an early metal's d and 0.7 for a metal's p."}, "notes": ["Our DFT code projects the states on free atoms' orbitals, made orthogonal by Löwdin's method, and our own script averages over energy, so counts and shares are approximate.", "A shell's centre is the mean energy of the middle 80% of its filled states, over all its element's atoms, and its marks are the means around their 10% and 90% points. Its count includes its share of the bonds, so a formally empty shell has one too.", "Energies are from the Fermi level, and states are counted down to −12 eV, or −17 for Ga 4s, Ga 4p and Al 3p. A shell may have gaps between its marks, so its centre is a mean and needn't be a level. Weight in a distant band can pull a mark far out, and the centre too.", "Densities of states are of both spins, and are converged to about 5%, except beside narrow peaks and in dips. Those at the Fermi level are averaged over about 0.1 eV, so beside a steep edge they take in its tail.", "The rest of the states lies in shells that aren't named, such as most elements' outer s, or in no orbital, as between the atoms. Most metals' empty p shells aren't projected on, so their neighbours' counts and shares take in part of that weight.", "These states are calculated without spin–orbit coupling, which would split Pt 5d."], "values": {"filled_shells": {"Pt 5d": {"electrons_per_atom": 9.0, "centre_eV": -3.35, "lower_mark_eV": -5.9, "upper_mark_eV": -1.0}, "Ga 4s": {"electrons_per_atom": 1.2, "centre_eV": -7.73, "lower_mark_eV": -10.1, "upper_mark_eV": -2.0}, "Ga 4p": {"electrons_per_atom": 2.2, "centre_eV": -4.94, "lower_mark_eV": -7.9, "upper_mark_eV": -1.6}, "Al 3p": {"electrons_per_atom": 2.2, "centre_eV": -4.58, "lower_mark_eV": -7.6, "upper_mark_eV": -1.1}}, "states_at_the_fermi_level_per_eV_per_atom": 0.42, "mean_states_per_eV_per_atom_in_ranges_from_the_fermi_level": {"−1.5 to 0 eV": 0.89, "−0.3 to 0 eV": 0.46, "0 to 0.3 eV": 0.44, "0 to 1.5 eV": 0.31}, "shares_at_the_fermi_level_percent": {"Pt 5d": 72, "Al 3p": 8, "Ga 4p": 4, "Ga 4s": 2, "the rest": 15}, "states_at_the_fermi_level_per_eV_per_atom_of_its_element": {"Pt 5d": 0.42, "Ga 4s": 0.079, "Ga 4p": 0.18, "Al 3p": 0.18}}, "structure": {"cell": {"a": 4.092, "b": 7.197, "c": 11.317}, "sites": [["Pt", "4g", 0, 0.3158, 0], ["Pt", "4i", 0, 0, 0.1363], ["Pt", "8l", 0, 0.2211, 0.3386], ["Ga", "2b", 0, 0.5, 0.5], ["Al", "4j", 0.5, 0, 0.3055]], "relaxed_in": "r²SCAN", "starting_structure": "a calculated one from the Alexandria database"}, "ground_state": {"method": "r²SCAN", "program": "our DFT code", "energy_above_hull_meV_per_atom": 75, "magnetic_order": "none"}, "notes_on_the_results": {"notes": ["Within 1.5 eV of the Fermi level the density of states, per eV and atom and averaged over about 0.1 eV, is highest (1.31) at −1.05 eV. Within 1.5 eV of the Fermi level it is lowest (0.24) at +0.85 eV."]}, "run_times": {"this_property": ["Our DFT code, r²SCAN single point with density of states (11 atoms, 10×10×10 k-mesh, 18×18×18 k-mesh for the density of states): 2.1 min on 16 vCPUs (Intel Xeon)."]}}